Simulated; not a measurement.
{"conductor": "RuAl (CsCl type)", "boundary": "Σ3 (110)/(114)[1-10] asymmetric tilt boundary", "disorientation_deg": 60.0, "series": ["The resistance of grain boundaries in RuAl (CsCl type): the misorientation of the (111) twin, on other planes through [1-10]", "The resistance of the Σ3 (110)/(114)[1-10] asymmetric tilt boundary in cubic conductors"], "method": "Landauer transmission at zero bias between two semi-infinite perfect crystals, from plane-wave PAW DFT in our DFT code, in r²SCAN, PBEsol and LAK (the meta-GGA of Lebeda, Aschebrock and Kümmel), all on one structure. The junction's potential comes from a slab of 142 atoms, with about 15 Å or more of each crystal, k-points that span 38 Å or more, a Gaussian smearing of 0.1 eV and no search for lower electronic states. The program then solved that slab again with Fermi–Dirac occupations at 300 K, on k-points that it chose for an error of 1% in the resistance (144 inequivalent ones in r²SCAN, where the table of runs counts the first run's). Each crystal's potential comes from a bulk run of its own. The plane waves fade out smoothly around 450 eV in r²SCAN, 360 eV in PBEsol and 570 eV in LAK. The conductance per area, G, is averaged over the electrons' energies at 300 K, with the atoms at rest, and is summed over 454 inequivalent k-points in r²SCAN, which the program refined. With G₁ and G₂ the perfect crystals' ballistic conductances, the specific resistance is 1/G − (1/G₁ + 1/G₂)/2, a formula that takes the arriving electrons' directions to be randomised. 1 fΩ m² is 10⁻¹⁵ Ω m².", "structure_found_by": "The clean boundary is flat, ordered and at 0 K. 288 trials on interatomic potentials, ranked by the learned potential PET-MAD, proposed its forms, at the crystal's own composition. r²SCAN relaxed the best in a periodic bicrystal, whose boundaries are about 14 Å apart, and this is the lowest that ended soundly, or the simplest that ties with it. It was then set between two perfect crystals at r²SCAN's lattice, which were held at the offset of that bicrystal's grains, and r²SCAN relaxed the 21 Å between them again, in a slab with about 7 Å or more of each.", "tests": "On 15 ordered grain boundaries in 11 conductors, 25 Å of each crystal in the slab changed the resistance by at most 0.5%. Relaxing a region about 10 Å thicker around each of those boundaries changed its resistance by at most 2%. As a second code, SIESTA with TBtrans repeated 200 of our smaller ordered boundaries in PBEsol, on the same structures and by the same formula. Of those, 95 had a guest, and 183 were drawn at random. It gave no result on 2 more. Our DFT code's whole resistance differed from SIESTA's by a median 1.3%, and by at most 20%.", "lab_check": "We found no usable measurement of the resistance of a boundary or fault in such a compound. On elemental metals' clean boundaries this method missed its lab check, as in earlier studies, since real polycrystals resisted up to several times as much.", "results": {"r²SCAN": {"specific_resistance_fOhm_m2": 1.34, "conductance_per_fOhm_m2": 0.4788, "perfect_crystal's_ballistic_conductance_per_fOhm_m2": {"lower grain": 1.36, "upper grain": 1.31}, "percent_of_channels_reflected": {"lower grain": 64.9, "upper grain": 63.5}, "percent_that_must_reflect_for_want_of_a_channel_at_the_same_wavevector_of_this_cell": {"lower grain": 11.0, "upper grain": 8.0}, "program's_estimate_of_the_k_sum's_error_in_the_conductance_percent": 0.6}, "PBEsol": {"specific_resistance_fOhm_m2": 1.29, "conductance_per_fOhm_m2": 0.4908, "perfect_crystal's_ballistic_conductance_per_fOhm_m2": {"lower grain": 1.36, "upper grain": 1.32}, "percent_of_channels_reflected": {"lower grain": 64.0, "upper grain": 62.8}, "percent_that_must_reflect_for_want_of_a_channel_at_the_same_wavevector_of_this_cell": {"lower grain": 11.0, "upper grain": 8.0}, "program's_estimate_of_the_k_sum's_error_in_the_conductance_percent": 0.8}, "LAK": {"specific_resistance_fOhm_m2": 1.39, "conductance_per_fOhm_m2": 0.4665, "perfect_crystal's_ballistic_conductance_per_fOhm_m2": {"lower grain": 1.36, "upper grain": 1.31}, "percent_of_channels_reflected": {"lower grain": 65.7, "upper grain": 64.3}, "percent_that_must_reflect_for_want_of_a_channel_at_the_same_wavevector_of_this_cell": {"lower grain": 11.0, "upper grain": 8.0}, "program's_estimate_of_the_k_sum's_error_in_the_conductance_percent": 0.6}}, "range_across_methods_as_percent_of_their_mean": 7.6, "resistivity_that_one_such_boundary_across_a_line_every_10_nm_would_add_uOhm_cm": {"r²SCAN": 13.4, "PBEsol": 12.9, "LAK": 13.9}, "copper_calculated_likewise": {"boundary": "Σ5 (210)[001] symmetric tilt boundary", "specific_resistance_fOhm_m2": {"r²SCAN": 0.142, "PBEsol": 0.14, "LAK": 0.146}, "this_boundary's_over_that": {"r²SCAN": 9.4, "PBEsol": 9.2, "LAK": 9.5}}, "the_boundary": {"about": "In r²SCAN, for the clean boundary in the periodic bicrystal. A bond joins unlike atoms within 3.23 Å. An atom is disturbed if its neighbours lie, as a root mean square, over a tenth of the shortest bond from their places in either grain.", "lattice_constants_A": [2.983, 2.983, 2.983], "energy_J_m2": 1.485, "excess_volume_A3_per_A2": 0.33, "repeat's_area_A2": 37.8, "the_boundary's_plane_is": "no mirror or glide plane", "disturbed_atoms_per_nm2": 37.1, "net_bonds_missing_per_nm2": 15.9, "shortest_distances_A": {"bicrystal": {"Al–Al": 2.49, "Al–Ru": 2.42, "Ru–Ru": 2.32}, "bulk": {"Al–Al": 2.98, "Al–Ru": 2.58, "Ru–Ru": 2.98}}}, "its_electrons": {"method": "r²SCAN", "percent_reflected_at_0.15_eV_below_the_Fermi_level_at_it_and_0.15_eV_above": [62, 64, 65]}, "structure": {"repeat_in_the_plane_A": [[4.2186, 0.0, 0.0], [0.0, 8.9491, 0.0]], "lower_crystal": {"fills_the_heights_below_A": 3.488, "vectors_A": [[0.0, -2.983, 0.0], [4.2186, 0.0, 0.0], [-2.1093, 0.0, 2.1093]], "atoms_A": [["Ru", 2.109, 2.983, 6.652], ["Al", 2.109, 1.492, 8.761]]}, "atoms_between_A": [["Al", 2.109, 1.491, 4.545], ["Al", 2.109, 7.455, 4.545], ["Al", 2.109, 4.475, 4.547], ["Ru", 0.0, 2.985, 4.541], ["Ru", 0.0, -0.003, 4.542], ["Ru", 0.0, 5.966, 4.543], ["Al", 0.0, 1.494, 6.648], ["Ru", 2.109, 2.983, 6.651], ["Al", 0.0, 4.477, 6.658], ["Ru", 2.109, -0.005, 6.65], ["Ru", 2.109, 5.966, 6.657], ["Al", 0.0, 7.449, 6.661], ["Ru", 0.0, 0.004, 8.745], ["Al", 2.109, 4.485, 8.762], ["Al", 2.109, 1.487, 8.759], ["Ru", 0.0, 2.981, 8.763], ["Al", 2.109, 7.444, 8.776], ["Ru", 0.0, 5.958, 8.777], ["Al", 0.0, 7.504, 10.822], ["Ru", 2.109, 3.001, 10.858], ["Al", 0.0, 1.466, 10.863], ["Ru", 2.109, -0.007, 10.866], ["Al", 0.0, 4.422, 10.891], ["Ru", 2.109, 5.937, 10.93], ["Al", 2.109, 1.557, 12.804], ["Al", 2.109, 7.465, 12.901], ["Ru", 0.0, 6.022, 12.975], ["Al", 2.109, 4.416, 13.026], ["Ru", 0.0, 2.875, 13.088], ["Ru", 0.0, 8.917, 13.203], ["Ru", 0.0, 4.684, 14.875], ["Al", 2.109, 0.305, 14.954], ["Ru", 2.109, 2.95, 15.196], ["Al", 0.0, 7.376, 15.362], ["Ru", 0.0, 0.895, 16.047], ["Al", 2.109, 5.328, 16.18], ["Ru", 2.109, 7.784, 16.885], ["Al", 0.0, 3.235, 16.936], ["Ru", 0.0, 5.826, 17.452], ["Al", 2.109, 1.366, 17.5], ["Al", 0.0, 8.333, 18.203], ["Ru", 2.109, 3.806, 18.235], ["Al", 2.109, 6.272, 18.952], ["Ru", 0.0, 1.811, 18.967], ["Ru", 2.109, 8.792, 19.638], ["Al", 0.0, 4.324, 19.629], ["Ru", 0.0, 6.805, 20.331], ["Al", 2.109, 2.323, 20.35], ["Al", 0.0, 0.32, 21.06], ["Ru", 2.109, 4.801, 21.046], ["Al", 2.109, 7.293, 21.744], ["Ru", 0.0, 2.82, 21.754], ["Al", 0.0, 5.313, 22.442], ["Ru", 2.109, 0.83, 22.45], ["Al", 2.109, 3.313, 23.157], ["Ru", 0.0, 7.787, 23.159], ["Al", 0.0, 1.321, 23.861], ["Ru", 2.109, 5.799, 23.861]], "upper_crystal": {"fills_the_heights_above_A": 24.207, "vectors_A": [[-4.2186, 0.0, 0.0], [0.0, -8.9491, 0.0], [2.1093, -1.9887, 0.7031]], "atoms_A": [["Ru", 0.0, 10.772, 18.934], ["Al", 0.0, 9.281, 21.043]]}}, "run_times": ["r²SCAN relaxation between two leads, in our DFT code (96 atoms): 10 s on one H200.", "r²SCAN transmission in our DFT code (142 atoms): 219 s on one H200.", "PBEsol transmission in our DFT code (142 atoms): 140 s on one H200.", "LAK transmission in our DFT code (142 atoms): 262 s on one H200."]}